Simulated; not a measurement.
{"formula": "Mg2Ni5Si4", "space_group": "Fmmm", "property": "relaxed structure and formation energy", "method": {"name": "r²SCAN", "program": "dft", "known_error": "On alloys and other crystals with few anions or none in our tests, it missed measured formation enthalpies by 0.05 eV per atom and volumes by 1.5% on average. Its competing phases and elements may have used any of our builds. Put on one zero, their energies agreed within 0.13 meV per atom in nine of ten, but about one magnetic run in fifty ended in another state."}, "notes": ["A learned potential took the relaxation's first steps, and DFT finished it. No distortion of lower symmetry was looked for, except any that an order of spins or orbitals brings, so the crystal may be unstable against one.", "The hull is built from a list of measured and predicted phases of these elements, in the same method. Most of those were relaxed by a learned potential and then loosely by DFT, which in a few left the potential's cell as it was.", "In our tests the cohesive energies of 22 transition metals missed by 0.4 eV per atom on average, and a compound carries its elements' errors in proportion.", "The states at the Fermi level are averaged over about 0.1 eV.", "A label such as Ni1 counts that element's sites, in the structure's order.", "The formation energy is relative to hcp Mg, ferromagnetic fcc Ni and diamond Si.", "Our list of phases has no other structure of this formula, so none was compared."], "values": {"formation_energy_eV_per_atom": -0.385, "energy_above_hull_meV_per_atom": 91, "cohesive_energy_eV_per_atom": 4.51, "band_gap_eV": 0.0, "states_at_fermi_level_per_eV_per_atom": 0.39, "unenhanced_sommerfeld_coefficient_mJ_per_K2_per_mol_of_atoms": 0.92, "density_g_per_cm3": 5.05, "volume_Å3_per_atom": 13.58, "magnetic_order": "none", "dimensions_of_bonding": 3, "is_polar": false, "nearest_neighbours_Å": {"Ni–Si": 2.25, "Mg–Si": 2.85}, "neighbours": {"Mg": "6 Si (4 at 2.85 and 2 at 2.86 Å), 10 Ni (4 at 2.93, 2 at 2.96 and 4 at 3.13 Å) and 1 Mg at 3.21 Å", "Ni1": "4 Si at 2.29 Å, 4 Ni at 2.45 Å and 4 Mg at 2.96 Å", "Ni2": "4 Si at 2.33 Å, 4 Ni (2 at 2.45 and 2 at 2.49 Å) and 4 Mg at 2.93 Å", "Ni3": "4 Si at 2.25 Å, 2 Ni at 2.49 Å and 4 Mg at 3.13 Å", "Si": "5 Ni (2 at 2.25, 1 at 2.29 and 2 at 2.33 Å), 1 Si at 2.76 Å and 3 Mg (2 at 2.85 and 1 at 2.86 Å)"}, "lowest_mixture_of_other_formulas": [{"formula": "MgNiSi", "space_group": "Pnma", "share_of_atoms": 0.364, "formation_energy_eV_per_atom": -0.431, "structure_is_by_analogy": true}, {"formula": "NiSi", "space_group": "Pnma", "share_of_atoms": 0.343, "formation_energy_eV_per_atom": -0.475, "structure_is_from": "the Materials Project"}, {"formula": "Mg6Ni16Si7", "space_group": "Fm-3m", "share_of_atoms": 0.293, "formation_energy_eV_per_atom": -0.534, "structure_is_from": "the Materials Project"}], "energy_above_that_mixture_meV_per_atom": 91}, "structure": {"cell": {"a": 4.971, "b": 8.461, "c": 14.211}, "sites": [["Mg", "8i", 0, 0, 0.387], ["Ni", "4a", 0, 0, 0], ["Ni", "8e", 0.25, 0.25, 0], ["Ni", "8f", 0.25, 0.25, 0.25], ["Si", "16m", 0, 0.1633, 0.1284]], "relaxed_in": "r²SCAN", "before_relaxation": {"source": "a calculated one from the Alexandria database", "space_group": "Fmmm", "cell": {"a": 5.022, "b": 8.571, "c": 14.277}, "sites": [["Mg", "8i", 0, 0, 0.3857], ["Ni", "4a", 0, 0, 0], ["Ni", "8e", 0.25, 0.25, 0], ["Ni", "8f", 0.25, 0.25, 0.25], ["Si", "16m", 0, 0.1615, 0.1287]]}}, "notes_on_the_results": {"notes": ["No lower state came from starting with parallel spins."]}, "run_times": {"relaxation_and_ground_state": ["The learned potential PET-OMat, first guess at the structure, which DFT may not use (11 atoms): 11 s on 4 vCPUs (AMD EPYC).", "r²SCAN single point, 5 runs (11 atoms): from 10 s (245 k-points, light settings) to 47 s (245 k-points, spin-polarised, light settings) on 4 vCPUs (Intel Xeon), summing to 2.2 min.", "r²SCAN relaxation, 2 runs (11 atoms): 5 s (288 k-points, 6 steps) and 8 s (600 k-points, 4 steps) on 16 vCPUs (AMD EPYC).", "r²SCAN single point with band energies (11 atoms, 288 k-points, bands at 254 k-points): 8 s on 16 vCPUs (AMD EPYC).", "Together these used 15 vCPU-minutes."]}}